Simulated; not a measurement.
{"formula": "Na2HgTe2", "space_group": "Ibam", "property": "relaxed structure and formation energy", "method": {"name": "r²SCAN+rVV10", "program": "dft"}, "notes": ["A learned potential took the relaxation's first steps, and DFT finished it. No distortion of lower symmetry was looked for, except any that an order of spins or orbitals brings, so the crystal may be unstable against one.", "The values with spin–orbit coupling rest on a further run, with no atom moved. All the others leave it out.", "The hull is built from a list of measured and predicted phases of these elements, in the same method. Most of those were relaxed by a learned potential and then loosely by DFT, which in a few left the potential's cell as it was.", "The formation energy is relative to bcc Na, solid Hg and trigonal Te.", "Our list of phases has no other structure of this formula, so none was compared.", "Without spin–orbit coupling, a narrow gap in r²SCAN+rVV10 of a compound of Sb, Te, Hg or Tl can be too wide as well as too narrow.", "With spin–orbit coupling a gap in r²SCAN+rVV10 is usually too narrow, so it needn't be nearer the real one than the gap without."], "structure": {"cell": {"a": 7.252, "b": 12.489, "c": 6.73}, "sites": [["Na", "8j", 0.1668, 0.3748, 0], ["Hg", "4a", 0, 0, 0.25], ["Te", "8j", 0.2339, 0.1293, 0]], "relaxed_in": "r²SCAN+rVV10", "before_relaxation": {"source": "a calculated one from the Alexandria database", "space_group": "Ibam", "cell": {"a": 7.369, "b": 12.491, "c": 7.052}, "sites": [["Na", "8j", 0.1621, 0.3738, 0], ["Hg", "4a", 0, 0, 0.25], ["Te", "8j", 0.231, 0.1269, 0]]}}, "values": {"formation_energy_eV_per_atom": -0.711, "energy_above_hull_meV_per_atom": 16, "cohesive_energy_eV_per_atom": 2.31, "band_gap_eV": 0.82, "gap_is_direct": false, "least_direct_gap_eV": 1.42, "density_g_per_cm3": 5.47, "volume_Å3_per_atom": 30.48, "magnetic_order": "none", "formation_energy_with_spin_orbit_eV_per_atom": -0.717, "band_gap_with_spin_orbit_eV": 0.63, "least_direct_gap_with_spin_orbit_eV": 1.22, "dimensions_of_bonding": 3, "is_polar": false, "nearest_neighbours_Å": {"Hg–Te": 2.88, "Na–Te": 3.1}, "neighbours": {"Na": "5 Te at 3.10 to 3.44 Å and 2 Hg at 3.33 Å [1 more Te at 4.11 Å]", "Hg": "4 Te at 2.88 Å, 4 Na at 3.33 Å and 2 Hg at 3.36 Å [HgTe₄ tetrahedron]", "Te": "2 Hg at 2.88 Å and 5 Na at 3.10 to 3.44 Å"}, "shortest_distances_of_other_pairs_Å": {"Na–Na": 3.95}, "lowest_mixture_of_other_formulas": [{"formula": "Na2Te", "space_group": "Fm-3m", "share_of_atoms": 0.6, "formation_energy_eV_per_atom": -1.104, "structure_is_from": "the Materials Project"}, {"formula": "HgTe", "space_group": "F-43m", "share_of_atoms": 0.4, "formation_energy_eV_per_atom": -0.161, "structure_is_from": "the Materials Project"}], "energy_above_that_mixture_meV_per_atom": 16}, "notes_on_the_results": {"notes": ["Through its 5 Te, Na shares edges with 7 Na and 2 Hg, and corners with 6 Na (Na–Te–Na 100 to 176°) and 6 Hg. Through its 4 Te, Hg shares edges with 4 Na and 2 Hg, and corners with 12 Na.", "The relaxed crystal is itself among the listed phases, one from Alexandria.", "No moments survive from a start with parallel spins.", "The band gap is indirect, from Γ to the zone-boundary point k = (0, 1, 0). The least direct gap lies at Γ. Here k is in the reciprocal axes of the conventional cell."], "on_the_method": {"known_error": "On compounds with a large volume per atom in our tests, it missed measured formation enthalpies by 0.06 eV per atom and volumes by 1.7% on average. Its competing phases and elements may have used any of our builds. Put on one zero, their energies agreed within 0.13 meV per atom in nine of ten, but about one magnetic run in fifty ended in another state."}}, "run_times": {"relaxation_and_ground_state": ["The learned potential PET-MAD, first guess at the structure, which DFT may not use (10 atoms): 10 s on 4 vCPUs (AMD EPYC).", "r²SCAN+rVV10 single point, 4 runs (10 atoms): from 11 s (48 k-points) to 16 s (128 k-points) on 4 vCPUs (Intel Xeon), summing to 58 s.", "r²SCAN+rVV10 relaxation (10 atoms, 72 k-points, 6 steps): 10 s on 16 vCPUs (Intel Xeon).", "r²SCAN+rVV10 single point with band energies (10 atoms, 75 k-points, bands at 96 k-points): 11 s on 16 vCPUs (Intel Xeon).", "r²SCAN+rVV10 single point with band energies (10 atoms, 75 k-points, bands at 8 k-points): 13 s on 4 vCPUs (Intel Xeon).", "r²SCAN+rVV10+SOC single point with band energies, 2 runs (10 atoms, 48 k-points): 19 s (with a search for the band edges over many further k-points) and 22 s (bands at 11 k-points) on 16 vCPUs (Intel Xeon).", "Together these used 22 vCPU-minutes."]}}